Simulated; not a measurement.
{"material": "amorphous Ti₄₄Si₂₉Ta₂₇ oxide", "family": "optical oxide films and glasses", "design": {"base": "Ti", "second": "Si", "second_percent": 29, "third": "Ta", "third_percent": 27, "fourth": null, "fourth_percent": 0}, "nominal_atomic_percent": {"O": 68.1, "Si": 9.25, "Ta": 8.61, "Ti": 14.04}, "method": "One cell of this glass, which learned potentials quenched from the melt and DFT then relaxed. One cell's values scatter about the glass's. Springs kept the hot anions from pairing. So fast a quench leaves more disorder than a real glass has, and the composition may really crystallise or unmix. VASP then calculated the cells in r²SCAN+rVV10 at one k-point, without spin. A cell counts as relaxed if no force is over 0.15 eV/Å. A learned potential proposes how the ions follow a strain or a field, and directions in which it slides are pinned. That can leave one cell's modulus a fifth too high. The moduli are Voigt's averages, an upper bound. Neighbours are counted within 1.32 times the cation's usual distance to its three nearest anions, and their means are over the cations. The mean bond length averages each kind of bond's median. The formation energy is from the elements' crystals and molecules, whose runs had their own cutoff and k-meshes, with no correction. The electrons' responses are plain r²SCAN's. The spectrum is of independent electrons on a finer mesh, with the empty bands raised by HSE06's shift. Tauc's line is fitted where α is 30,000 to 200,000 per cm, and no gap is given where it ends well below the cells' lowest transitions. The index is at 633 nm, from ε∞ in a finite field, with that spectrum's dispersion.", "check_against_measurements": {"summary": "Against measurements on dense films and bulk glasses of oxides and oxynitrides, this method's mean error, and its root-mean-square error in a change, were: density 1% low and 5% (45 cases); Young's modulus 18% low and 21% (29 cases); index 1% high and 3% (34 cases); dielectric constant κ 3% low and 37% (76 cases); Tauc gap 13% low and 23% (31 cases, and 1 with no value). Over amorphous materials of all sorts, they were 1% high and 2% for 50 bond lengths, and 1% high and 13% for 53 coordination numbers. No formation energy or thermal conductivity was compared.", "properties": {"density": {"bar": "met", "least_change_taken_as_resolved": "12%"}, "Young's modulus": {"bar": "missed, with an error in a change of 21% (23% among films), against a bar of 11% and 64% for predicting no change", "least_change_taken_as_resolved": "26%"}, "refractive index": {"bar": "missed, with an error in a change of 4.1% among films, against a bar of 3.5% and 19% for predicting no change", "least_change_taken_as_resolved": "7%"}, "dielectric constant κ": {"bar": "missed, with an error in a change of 37% (45% among films), against a bar of 15% and 90% for predicting no change", "least_change_taken_as_resolved": "57%"}, "Tauc gap": {"bar": "missed, with an error in a change of 23%, against a bar of 9% and 39% for predicting no change", "least_change_taken_as_resolved": "26%"}, "mean bond length": {"bar": "missed, with an error in a change of 2.7% among films, against a bar of 2% and 22% for predicting no change", "least_change_taken_as_resolved": "4%"}, "mean coordination number": {"bar": "missed, with an error in a change of 13% (15% among films), against a bar of 10% and 69% for predicting no change", "least_change_taken_as_resolved": "17%"}}}, "atoms_in_the_cell": {"O": 66, "Si": 9, "Ta": 8, "Ti": 14}, "density_g_per_cm3": 4.503, "youngs_modulus_gpa": 86.898, "mean_coordination": 4.968, "mean_bond_length_angstrom": 1.832, "formation_energy_ev_per_atom": -3.108, "static_dielectric_constant": 15.36, "refractive_index": 2.02, "tauc_gap_ev": 4.424, "bulk_modulus_gpa": 64.831, "shear_modulus_gpa": 34.035, "electronic_dielectric_constant": 3.914, "hse06_gap_between_levels_at_gamma_ev": 4.108, "failures": [], "structure_from_the_learned_potential": {"cubic_cell_side_angstrom": 10.815, "positions_angstrom": {"O": [[3.712, 2.388, 10.16], [4.908, 1.645, 7.443], [0.783, 8.43, 10.291], [6.222, 5.504, 5.398], [8.07, 9.887, 9.766], [1.157, 1.756, 5.464], [7.642, 7.213, 8.417], [10.312, 5.762, 3.076], [3.461, 7.522, 9.483], [7.364, 1.653, 5.233], [2.156, 1.911, 8.129], [5.073, 6.871, 7.413], [6.087, 10.155, 6.679], [7.664, 7.828, 6.07], [2.237, 4.788, 9.179], [7.243, 3.342, 6.971], [1.973, 4.98, 3.152], [9.618, 8.753, 7.553], [9.697, 0.676, 4.843], [10.019, 3.111, 1.234], [2.54, 5.757, 7.023], [9.223, 7.514, 10.752], [0.134, 3.379, 3.584], [6.61, 6.452, 0.003], [0.151, 8.143, 1.914], [6.065, 7.027, 3.232], [8.673, 7.918, 3.273], [0.22, 10.509, 9.26], [0.774, 4.44, 5.87], [9.901, 6.69, 5.388], [5.119, 9.57, 3.071], [5.055, 4.765, 9.088], [8.051, 4.073, 9.525], [7.081, 8.873, 1.13], [5.762, 3.258, 3.855], [2.939, 9.49, 4.101], [4.41, 9.031, 0.524], [1.189, 1.402, 10.735], [0.092, 9.265, 4.523], [2.993, 7.312, 2.296], [6.004, 3.529, 0.622], [5.785, 8.755, 9.133], [0.088, 3.614, 8.861], [3.234, 2.758, 4.088], [8.43, 1.555, 10.813], [7.511, 10.252, 3.882], [0.316, 5.874, 0.57], [6.03, 0.702, 10.455], [1.516, 7.278, 4.467], [8.486, 4.161, 4.473], [5.257, 8.16, 5.365], [3.893, 6.08, 4.454], [2.139, 10.169, 1.405], [0.576, 10.464, 6.71], [8.393, 1.616, 2.717], [1.721, 8.363, 7.133], [4.562, 1.549, 2.143], [7.62, 1.271, 8.391], [3.244, 10.398, 6.298], [9.855, 1.927, 7.098], [9.437, 4.892, 7.135], [4.958, 0.888, 4.673], [0.036, 6.685, 8.246], [3.514, 10.202, 9.115], [1.849, 3.73, 0.812], [10.171, 0.27, 1.351]], "Si": [[10.691, 0.971, 6.085], [5.376, 6.651, 4.646], [4.635, 2.124, 3.658], [8.271, 0.832, 4.137], [4.282, 8.924, 9.742], [9.298, 1.649, 1.363], [10.766, 7.445, 0.474], [7.546, 0.583, 9.884], [2.566, 6.406, 3.61]], "Ta": [[0.822, 5.102, 7.765], [8.876, 3.323, 7.997], [0.467, 4.428, 1.829], [7.036, 8.656, 2.934], [1.879, 2.857, 9.862], [7.534, 8.063, 10.201], [3.777, 6.003, 8.418], [3.449, 9.125, 2.155]], "Ti": [[10.482, 7.767, 3.675], [1.603, 3.26, 4.623], [6.491, 4.768, 10.21], [3.392, 0.673, 7.794], [0.663, 10.483, 0.228], [0.415, 8.963, 8.328], [6.897, 3.828, 5.158], [9.066, 7.136, 7.062], [10.058, 4.973, 4.703], [6.307, 8.225, 7.163], [6.516, 1.12, 6.866], [1.615, 9.219, 5.563], [5.06, 2.009, 0.463], [4.583, 9.968, 4.98]]}}, "structure_relaxed_by_dft": {"cubic_cell_side_angstrom": 10.811, "positions_angstrom": {"O": [[3.674, 2.278, 10.143], [4.927, 1.654, 7.46], [0.762, 8.423, 10.266], [6.179, 5.465, 5.468], [8.092, 9.858, 9.778], [1.203, 1.767, 5.448], [7.667, 7.25, 8.415], [10.299, 5.76, 3.039], [3.476, 7.497, 9.549], [7.364, 1.658, 5.23], [2.148, 1.914, 8.098], [5.08, 6.865, 7.47], [6.11, 10.144, 6.68], [7.625, 7.79, 6.039], [2.216, 4.774, 9.171], [7.249, 3.331, 6.967], [1.974, 5.021, 3.098], [9.61, 8.771, 7.477], [9.721, 0.73, 4.794], [10.025, 3.106, 1.249], [2.521, 5.792, 7.041], [9.205, 7.485, 10.797], [0.164, 3.394, 3.58], [6.56, 6.43, 10.792], [0.204, 8.124, 1.91], [6.117, 7.002, 3.312], [8.706, 7.928, 3.242], [0.202, 10.5, 9.239], [0.766, 4.456, 5.854], [9.919, 6.698, 5.367], [5.13, 9.542, 3.134], [5.022, 4.706, 9.077], [8.009, 4.057, 9.523], [7.056, 8.856, 1.154], [5.781, 3.249, 3.82], [2.93, 9.568, 4.115], [4.426, 9.076, 0.562], [1.079, 1.429, 10.682], [0.105, 9.286, 4.504], [3.03, 7.369, 2.311], [5.949, 3.486, 0.623], [5.783, 8.753, 9.157], [0.07, 3.627, 8.85], [3.239, 2.783, 3.99], [8.45, 1.546, 10.798], [7.528, 10.241, 3.922], [0.344, 5.863, 0.531], [6.042, 0.68, 10.422], [1.533, 7.29, 4.464], [8.472, 4.186, 4.466], [5.209, 8.138, 5.416], [3.891, 6.056, 4.448], [2.13, 10.214, 1.375], [0.574, 10.485, 6.68], [8.352, 1.616, 2.697], [1.73, 8.381, 7.136], [4.583, 1.457, 2.146], [7.652, 1.244, 8.376], [3.278, 10.389, 6.345], [9.864, 1.957, 7.059], [9.425, 4.918, 7.15], [4.946, 0.913, 4.699], [0.024, 6.719, 8.242], [3.49, 10.175, 9.132], [1.877, 3.701, 0.802], [10.165, 0.262, 1.38]], "Si": [[10.704, 1.002, 6.051], [5.368, 6.628, 4.698], [4.65, 2.115, 3.632], [8.27, 0.846, 4.126], [4.28, 8.919, 9.781], [9.296, 1.649, 1.367], [10.769, 7.434, 0.468], [7.569, 0.562, 9.876], [2.583, 6.429, 3.594]], "Ta": [[0.799, 5.128, 7.746], [8.881, 3.325, 8.003], [0.492, 4.431, 1.804], [7.043, 8.645, 2.97], [1.865, 2.851, 9.834], [7.516, 8.042, 10.231], [3.761, 5.993, 8.453], [3.443, 9.191, 2.181]], "Ti": [[10.499, 7.779, 3.665], [1.632, 3.272, 4.613], [6.447, 4.73, 10.211], [3.412, 0.682, 7.832], [0.642, 10.488, 0.224], [0.398, 8.953, 8.316], [6.888, 3.815, 5.157], [9.047, 7.147, 7.028], [10.054, 4.982, 4.666], [6.301, 8.219, 7.194], [6.532, 1.123, 6.874], [1.616, 9.243, 5.563], [5.042, 1.952, 0.452], [4.6, 9.978, 5.016]]}}, "run_times": ["melt and quench on the learned potential PET-MAD-S 1.6 (with VASP's single points, to correct its pressure), 6 runs (97 to 104 atoms): 5,312 to 11,431 s each on 4 vCPUs (AMD EPYC).", "r²SCAN+rVV10 relaxation in VASP, 6 runs (97 to 104 atoms): 574 to 7,866 s each on 16 vCPUs (AMD EPYC, Intel Xeon).", "r²SCAN response to a field in VASP, 4 runs (97 to 104 atoms): 1,781 to 2,613 s each on 16 vCPUs (AMD EPYC).", "r²SCAN+rVV10 force constants in VASP, 4 runs (97 to 104 atoms): 523 to 1,175 s each on 16 vCPUs (AMD EPYC, Intel Xeon).", "r²SCAN+rVV10 elastic constants in VASP, 5 runs (97 to 104 atoms): 698 to 1,655 s each on 16 vCPUs (AMD EPYC, Intel Xeon).", "HSE06 levels in VASP, 4 runs (97 to 104 atoms): 246 to 472 s each on 16 vCPUs (AMD EPYC).", "r²SCAN optical spectrum in VASP, 4 runs (97 to 104 atoms): 477 to 809 s each on 16 vCPUs (AMD EPYC, Intel Xeon).", "r²SCAN+rVV10 elastic constants in VASP, with no result: 1,464 s on 16 vCPUs (AMD EPYC)."]}